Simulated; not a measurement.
{"formula": "K2PdI2Br2", "space_group": "Pmm2", "property": "band gap", "method": {"name": "HSE06, without phonons or spin–orbit coupling, but for the values that name the coupling", "program": "dft", "known_error": "In our tests on nine compounds of Pd, Pt or Ir without moments, none an oxide, fluoride or chloride, HSE06 missed the measured gap by 0.3 eV on average, either way."}, "notes": ["The change that spin–orbit coupling makes to the gap is from HSE06 made self-consistent with it.", "Coordinates of k are in the reciprocal axes of the conventional cell."], "structure": {"cell": {"a": 4.352, "b": 7.659, "c": 7.651}, "sites": [["K", "1a", 0, 0, 0], ["K", "1b", 0, 0.5, 0.4362], ["Pd", "1c", 0.5, 0, 0.4678], ["I", "2h", 0.5, 0.2394, 0.7084], ["Br", "2h", 0.5, 0.2309, 0.237]], "relaxed_in": "r²SCAN+rVV10", "starting_structure": "a calculated one from the Open Quantum Materials Database"}, "values": {"band_gap_eV": 1.7, "gap_type": "indirect", "valence_top_at": "zone-boundary point k = (0.5, 0, 0)", "conduction_bottom_at": "zone-boundary point k = (0, 0.5, 0.5)", "least_direct_gap_eV": 1.95, "least_direct_gap_at": "zone-boundary point k = (0, 0.5, 0.5)", "band_gap_with_spin_orbit_eV": 1.64, "least_direct_gap_with_spin_orbit_eV": 1.87}, "ground_state": {"method": "r²SCAN+rVV10", "program": "dft", "energy_above_hull_meV_per_atom": 64, "band_gap_eV": 0.95, "band_gap_with_spin_orbit_eV": 0.89, "magnetic_order": "none"}, "run_times": {"this_property": ["HSE06 single point with band energies (7 atoms, 54 k-points, bands at 6 k-points): 28 s on 16 vCPUs (Intel Xeon).", "HSE06 single point (7 atoms, 16 k-points): 16 s on 16 vCPUs (Intel Xeon).", "HSE06+SOC single point (7 atoms, 16 k-points): 31 s on 16 vCPUs (Intel Xeon).", "Together these used 20 vCPU-minutes."]}}